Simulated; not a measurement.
{"formula": "PtSc7Br12", "space_group": "R-3", "property": "refractive index and optical absorption", "method": {"name": "r²SCAN+rVV10 by independent particles, moved to HSE06's gap, without excitons, local fields, phonons or spin–orbit coupling", "program": "dft", "known_error": "We have no test on magnets, and in our tests on 54 other crystals with direct gaps over 1.2 eV, it missed the refractive index measured below the gap by 3% on average."}, "notes": ["The onsets share the error of HSE06's gap. We have no test on such magnets, and in our tests on 44 magnetic insulators of 3d metals HSE06 missed the measured gap by 0.7 eV on average.", "Coordinates of k are in the reciprocal axes of the conventional cell.", "The remaining notes are on the crystal's structure and ground state.", "Without a U, the gap in r²SCAN+rVV10 of a compound with moments on an open d shell can be several times too narrow.", "r²SCAN+rVV10 can choose the wrong magnetic order, or give one to a crystal that really has none."], "caution": "Some of these results are doubtful; see the notes after them.", "structure": {"cell": {"a": 13.921, "c": 9.49}, "sites": [["Pt", "3a", 0, 0, 0], ["Sc", "3b", 0, 0, 0.5], ["Sc", "18f", 0.0468, 0.1669, 0.8459], ["Br", "18f", 0.0216, 0.5862, 0.6604], ["Br", "18f", 0.0515, 0.1809, 0.3377]], "relaxed_in": "r²SCAN+rVV10", "starting_structure": "a guess, made by putting other elements into another crystal's structure, and relaxing or resizing it with learned potentials"}, "values": {"refractive_index_at_long_wavelengths": 2.58, "electronic_permittivity": 6.66, "refractive_index_at_589_nm": 2.42, "refractive_index_at_589_nm_by_polarisation": {"across c": 2.93, "along c": 1.4}, "birefringence_at_long_wavelengths": 0.154, "birefringence_at_589_nm": 1.534, "abbe_number": null, "onset_of_direct_absorption_at_1_per_μm_eV": 1.29, "onset_above_band_gap_eV": 0.1, "onset_of_direct_absorption_at_10_per_μm_eV": 1.73, "direct_absorption_at_589_nm_per_μm": 15, "efficiency_of_an_ideal_solar_cell_0.5_μm_thick_by_direct_absorption_percent": 26.5}, "ground_state": {"method": "r²SCAN+rVV10", "program": "dft", "energy_above_hull_meV_per_atom": 0, "magnetic_order": "ferromagnetic", "kind_of_order_is_decided_in_this_method": false}, "notes_on_the_results": {"notes": ["Every transition is moved up by 0.87 eV, which makes the least direct gap 1.29 eV, as in HSE06. The band gap in HSE06 is 1.19 eV, and without phonons nothing is absorbed between the two.", "The transition across r²SCAN+rVV10's least direct gap, at a point near k = (0.42, 0.5, 0.05), is weak: its Kane energy 2|p|²/m is 0.02 eV, as a mean over polarisations (0.01 across c and 0.03 along c). The first transition at that point whose mean Kane energy is 1 eV or more lies 2.08 eV higher.", "Up to 8 eV, the mean ε₂, smoothed by 0.1 eV, has 5 peaks, of which the lowest in energy and the most prominent are 1.8 at 1.4 eV, 6.1 at 1.8 eV, 6.8 at 3.4 eV and 6.8 at 6.4 eV.", "Light of 589 nm lies above the direct gap, so the index there is the real part of a complex one, which we haven't tested and which can change fast with the wavelength. The mean index doesn't rise from 656 nm to 486, where it is 2.54 and 2.38, so it has no Abbe number.", "The mean indices, the absorption, its onsets and the efficiency are from n and k averaged over the three principal polarisations, whose permittivities are the eigenvalues of the complex tensor. The electronic permittivity is the mean of those eigenvalues in the static limit, and so needn't be the mean index squared. At 589 nm the three polarisations have indices of 1.40, 2.93 and 2.93, and coefficients 4πk/λ of 20, 12 and 12 per μm. Where the polarisations differ much, a real film or powder can be far from their mean, depending on its grains' size and orientation.", "Sunlight (AM1.5G) offers 40.6 mA/cm² above the band gap of 1.19 eV, of which a film 500 nm thick on a mirror, with no reflection at its front, absorbs 32.4 by direct transitions. With only the radiative loss of a perfect absorber with that gap, a film's efficiency would be 26.5%. That is as uncertain as the absorption near the edge.", "The shift exceeds the gap that it corrects, so the strength of the absorption near the edge is uncertain. Where that absorption is strong, the index is uncertain too, even at long wavelengths. In a magnet one shift for all transitions is crude, and those within an ion's own shell, which colour many such crystals, are missing. If p, d or f levels of Pt form a band edge, spin–orbit coupling mixes them, which can brighten a weak or forbidden transition, though not one that parity forbids.", "The remaining notes are on the crystal's structure and ground state.", "The magnetic order is undecided, since the lowest states are too close to rank with confidence. The spins lie 8.6 Å or more apart and hardly couple, so they would be paramagnetic at all but the lowest temperatures."]}, "run_times": {"this_property": ["HSE06 single point with band energies (20 atoms, 3×3×3 k-mesh, bands at 4 k-points, spin-polarised): 1.9 min on 16 vCPUs (Intel Xeon).", "r²SCAN+rVV10 single point with independent-particle optics (20 atoms, 128 k-points, 226 bands, k·p interpolation between the k-points, spin-polarised): 2.1 min on 16 vCPUs (Intel Xeon).", "r²SCAN+rVV10 single point with independent-particle optics (20 atoms, 128 k-points, 1 k-point for the optics, 66 empty bands, spin-polarised): 75 s on 16 vCPUs (Intel Xeon).", "Together these used 84 vCPU-minutes."]}}